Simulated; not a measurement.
{"conductor": "CuAl2 (θ phase)", "boundary": "(431) twin boundary", "disorientation_deg": 32, "series": ["The resistance of grain boundaries in CuAl2 (θ phase): twins by 180° about the boundary's normal", "The resistance of the (431) twin boundary in θ phase conductors"], "method": "Landauer transmission at zero bias between two semi-infinite perfect crystals, from plane-wave PAW DFT in our DFT code, in r²SCAN, PBEsol and LAK (the meta-GGA of Lebeda, Aschebrock and Kümmel), all on one structure. The junction's potential comes from a slab of 252 atoms, with about 15 Å or more of each crystal, k-points that span 57 Å or more, Fermi–Dirac occupations at 300 K and no search for lower electronic states. Each crystal's potential comes from a bulk run of its own. The plane waves fade out smoothly around 450 eV in r²SCAN, 360 eV in PBEsol and 570 eV in LAK. The conductance per area, G, is averaged over the electrons' energies at 300 K, with the atoms at rest, and is summed over 573 inequivalent k-points in r²SCAN, which the program refined. With G₁ and G₂ the perfect crystals' ballistic conductances, the specific resistance is 1/G − (1/G₁ + 1/G₂)/2, a formula that takes the arriving electrons' directions to be randomised. 1 fΩ m² is 10⁻¹⁵ Ω m². In r²SCAN, PBEsol and LAK we left out the program's second self-consistent run, at 300 K and on refined k-points.", "structure_found_by": "The clean boundary is flat, ordered and at 0 K. 4,716 trials on interatomic potentials, ranked by the learned potential PET-MAD, proposed its forms, at the crystal's own composition. r²SCAN relaxed the best in a periodic bicrystal, whose boundaries are about 13 Å apart, and this is the lowest that ended soundly, or the simplest that ties with it. It was then set between two perfect crystals at r²SCAN's lattice, which were held at the offset of that bicrystal's grains, and r²SCAN relaxed the 19 Å between them again, in a slab with about 7 Å or more of each.", "tests": "On 15 ordered grain boundaries in 11 conductors, 25 Å of each crystal in the slab changed the resistance by at most 0.5%. Relaxing a region about 10 Å thicker around each of those boundaries changed its resistance by at most 2%. As a second code, SIESTA with TBtrans repeated 200 of our smaller ordered boundaries in PBEsol, on the same structures and by the same formula. Of those, 95 had a guest, and 183 were drawn at random. It gave no result on 2 more. Our DFT code's whole resistance differed from SIESTA's by a median 1.3%, and by at most 20%.", "lab_check": "We found no usable measurement of the resistance of a boundary or fault in such a compound. On elemental metals' clean boundaries this method missed its lab check, as in earlier studies, since real polycrystals resisted up to several times as much.", "doubts": ["Some of these results are doubtful; see the notes after them."], "results": {"r²SCAN": {"specific_resistance_fOhm_m2": 1.31, "conductance_per_fOhm_m2": 0.4179, "perfect_crystal's_ballistic_conductance_per_fOhm_m2": 0.922, "percent_of_channels_reflected": 54.7, "program's_estimate_of_the_k_sum's_error_in_the_conductance_percent": 0.8}, "PBEsol": {"specific_resistance_fOhm_m2": 1.22, "conductance_per_fOhm_m2": 0.4412, "perfect_crystal's_ballistic_conductance_per_fOhm_m2": 0.952, "percent_of_channels_reflected": 53.6, "program's_estimate_of_the_k_sum's_error_in_the_conductance_percent": 0.8}, "LAK": {"specific_resistance_fOhm_m2": 1.36, "conductance_per_fOhm_m2": 0.4056, "perfect_crystal's_ballistic_conductance_per_fOhm_m2": 0.906, "percent_of_channels_reflected": 55.2, "program's_estimate_of_the_k_sum's_error_in_the_conductance_percent": 0.8}}, "range_across_methods_as_percent_of_their_mean": 11.3, "resistivity_that_one_such_boundary_across_a_line_every_10_nm_would_add_uOhm_cm": {"r²SCAN": 13.1, "PBEsol": 12.2, "LAK": 13.6}, "copper_calculated_likewise": {"boundary": "Σ5 (210)[001] symmetric tilt boundary", "specific_resistance_fOhm_m2": {"r²SCAN": 0.142, "PBEsol": 0.14, "LAK": 0.146}, "this_boundary's_over_that": {"r²SCAN": 9.2, "PBEsol": 8.7, "LAK": 9.3}}, "the_boundary": {"about": "In r²SCAN, for the clean boundary in the periodic bicrystal. A bond joins unlike atoms within 3.2 Å. An atom is disturbed if its neighbours lie, as a root mean square, over a tenth of the shortest bond from their places in either grain.", "lattice_constants_A": [6.001, 6.001, 4.8], "energy_J_m2": 0.469, "excess_volume_A3_per_A2": -0.03, "repeat's_area_A2": 74.2, "the_boundary's_plane_is": "a glide plane", "disturbed_atoms_per_nm2": 45.8, "net_bonds_missing_per_nm2": 5.4, "shortest_distances_A": {"bicrystal": {"Al–Al": 2.59, "Al–Cu": 2.45, "Cu–Cu": 2.39}, "bulk": {"Al–Al": 2.7, "Al–Cu": 2.56, "Cu–Cu": 2.4}}}, "its_electrons": {"method": "r²SCAN", "percent_reflected_at_0.15_eV_below_the_Fermi_level_at_it_and_0.15_eV_above": [55, 55, 54]}, "structure": {"repeat_in_the_plane_A": [[4.8752, 0.0, 0.0], [-1.481, 15.2261, 0.0]], "lower_crystal": {"fills_the_heights_below_A": 3.479, "vectors_A": [[-4.8752, 0.0, 0.0], [1.481, -15.2261, 0.0], [2.5125, -4.0124, 1.1644]], "atoms_A": [["Cu", -0.703, 5.015, 4.935], ["Cu", -1.884, 3.009, 5.517], ["Al", -1.959, 7.99, 7.688], ["Al", 0.553, 3.224, 6.257], ["Al", 0.558, 6.246, 6.787], ["Al", -1.964, 4.968, 7.158]]}, "atoms_between_A": [["Al", 1.735, 1.78, 3.657], ["Cu", 1.664, 9.033, 3.778], ["Al", 0.406, 11.255, 3.913], ["Al", 1.746, 4.82, 4.178], ["Cu", 0.484, 7.03, 4.354], ["Al", 0.414, 14.27, 4.445], ["Al", 2.765, 12.986, 4.818], ["Cu", 4.187, 5.02, 4.938], ["Al", 2.927, 7.237, 5.079], ["Al", 4.256, 0.805, 5.345], ["Cu", 2.99, 3.02, 5.509], ["Al", 2.946, 10.251, 5.62], ["Al", 0.422, 8.979, 6.011], ["Cu", 1.815, 1.001, 6.073], ["Al", 0.558, 3.219, 6.227], ["Al", 0.42, 11.995, 6.528], ["Cu", -0.853, 14.224, 6.67], ["Al", 0.569, 6.262, 6.786], ["Al", 2.924, 4.972, 7.144], ["Cu", 2.855, 12.205, 7.245], ["Al", 1.584, 14.424, 7.353], ["Al", 2.941, 7.996, 7.675], ["Cu", 1.694, 10.195, 7.859], ["Al", 3.084, 2.228, 7.925], ["Al", 0.567, 0.941, 8.311], ["Cu", 0.509, 8.207, 8.479], ["Al", -0.75, 10.406, 8.541], ["Al", 0.566, 3.975, 8.809], ["Cu", 4.178, 6.209, 8.992], ["Al", -0.765, 13.438, 9.088], ["Al", 1.573, 12.127, 9.475], ["Cu", 3.005, 4.191, 9.582], ["Al", 1.751, 6.369, 9.685], ["Al", 1.598, 15.186, 9.905], ["Cu", 1.811, 2.184, 10.105], ["Al", 1.698, 9.46, 10.37], ["Al", -0.741, 8.135, 10.742], ["Cu", 0.584, 0.217, 10.854], ["Al", 4.283, 2.516, 10.934], ["Al", -0.789, 11.063, 11.068], ["Cu", 2.819, 13.363, 11.183], ["Al", 4.342, 5.412, 11.338], ["Al", 0.358, 13.561, 11.897], ["Al", 1.876, 3.974, 11.927], ["Cu", 1.655, 11.432, 12.049], ["Al", 1.726, 7.148, 12.174], ["Al", 2.32, 1.159, 12.34], ["Cu", 0.475, 9.336, 12.754], ["Cu", 2.913, 9.336, 12.807], ["Al", 4.757, 1.159, 13.221], ["Al", 4.164, 7.148, 13.387], ["Cu", -0.783, 11.432, 13.512], ["Al", 4.313, 3.974, 13.634], ["Al", 2.796, 13.561, 13.664], ["Al", 1.905, 5.412, 14.223], ["Cu", 0.381, 13.363, 14.378], ["Al", 1.648, 11.063, 14.493], ["Al", 1.845, 2.516, 14.627], ["Cu", 3.022, 0.217, 14.707], ["Al", 1.697, 8.135, 14.82], ["Al", -0.74, 9.46, 15.191], ["Cu", 4.249, 2.184, 15.456], ["Al", -0.84, 15.186, 15.656], ["Al", 4.189, 6.369, 15.876], ["Cu", 0.567, 4.191, 15.979], ["Al", -0.864, 12.127, 16.086], ["Al", 1.673, 13.438, 16.473], ["Cu", 1.74, 6.209, 16.569], ["Al", 3.003, 3.975, 16.752], ["Al", 1.687, 10.406, 17.02], ["Cu", 2.946, 8.207, 17.082], ["Al", 3.004, 0.941, 17.25], ["Al", 0.647, 2.228, 17.636], ["Cu", -0.744, 10.195, 17.702], ["Al", 0.503, 7.996, 17.886], ["Al", -0.853, 14.424, 18.208], ["Cu", 0.417, 12.205, 18.316], ["Al", 0.486, 4.972, 18.417], ["Al", 3.007, 6.262, 18.775], ["Cu", 1.585, 14.224, 18.891], ["Al", 2.857, 11.995, 19.033], ["Al", 2.996, 3.219, 19.334], ["Cu", 4.253, 1.001, 19.488], ["Al", 2.859, 8.979, 19.55], ["Al", 0.508, 10.251, 19.941], ["Cu", 0.553, 3.02, 20.052], ["Al", 1.818, 0.805, 20.216], ["Al", 0.49, 7.237, 20.482], ["Cu", 1.749, 5.02, 20.623], ["Al", 0.327, 12.986, 20.743], ["Al", 2.852, 14.27, 21.116], ["Cu", 2.921, 7.03, 21.207], ["Al", 4.184, 4.82, 21.383], ["Al", 2.843, 11.255, 21.648], ["Cu", -0.774, 9.033, 21.783], ["Al", 4.173, 1.78, 21.904]], "upper_crystal": {"fills_the_heights_above_A": 22.082, "vectors_A": [[4.8752, 0.0, 0.0], [-1.481, 15.2261, 0.0], [-2.5125, 4.0124, 1.1644]], "atoms_A": [["Cu", 4.097, 10.211, 17.715], ["Cu", 5.279, 12.217, 18.297], ["Al", 5.354, 7.236, 20.469], ["Al", 2.841, 12.002, 19.037], ["Al", 2.836, 8.98, 19.568], ["Al", 5.359, 10.258, 19.938]]}}, "notes_on_the_results": {"doubts": ["Its disturbed atoms lie in separate layers, or spread over more than 9 Å, so it may include a fault beside the named boundary, and its values are those of the whole."]}, "run_times": ["r²SCAN relaxation between two leads, in our DFT code (168 atoms): 112 s on 32 vCPUs (AMD EPYC).", "r²SCAN transmission in our DFT code (252 atoms): 3,040 s on 32 vCPUs (AMD EPYC).", "PBEsol transmission in our DFT code (252 atoms): 1,822 s on 32 vCPUs (AMD EPYC).", "LAK transmission in our DFT code, in which at least one calculation stopped for want of memory: 434 s on 32 vCPUs (AMD EPYC).", "LAK transmission in our DFT code (252 atoms): 294 s on one H100."]}